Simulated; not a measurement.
{"formula": "ScAlTe3", "space_group": "Ama2", "property": "large polarons", "method": {"name": "r²SCAN+rVV10, by Fröhlich's model and Feynman's solution of it, from the band masses, the Born charges and the vibrations at Γ, with the response to a field in r²SCAN", "program": "dft", "known_error": "In our tests on six simple semiconductors and halides, the electrons' coupling lay within 20% of the value that follows from measurements in five (listed by Devreese, arXiv:cond-mat/0004497) and was half of it in CuCl (whose measured phonon we took from memory), and holes, edges of d or f bands and compounds of Pb, Bi or Po weren't tested."}, "notes": ["Spin–orbit coupling is left out. Where an edge is made of the levels of Te, other than s levels, it can change that carrier's mass severalfold, and the other values change with the mass.", "Masses are in electron masses, at the polar phonons' energy from each band edge, and α is the Fröhlich coupling. The model leaves out short-range forces, which can trap a carrier whatever its α.", "Here k is in the reciprocal vectors of the cell that is given.", "The remaining notes are on the crystal's structure and ground state.", "Without spin–orbit coupling, a narrow gap in r²SCAN+rVV10 of a compound of Sb, Te, Hg or Tl can be too wide as well as too narrow.", "With spin–orbit coupling a gap in r²SCAN+rVV10 is usually too narrow, so it needn't be nearer the real one than the gap without."], "caution": "Some of these results are doubtful; see the notes after them.", "structure": {"cell": {"a": 4.152, "b": 23.335, "c": 6.892}, "sites": [["Sc", "4b", 0.25, 0.1709, 0], ["Al", "4b", 0.25, 0.3725, 0.0813], ["Te", "4b", 0.25, 0.0732, 0.7312], ["Te", "4b", 0.25, 0.2722, 0.2595], ["Te", "4b", 0.25, 0.3878, 0.7106]], "relaxed_in": "r²SCAN+rVV10", "starting_structure": "a calculated one from the Alexandria database"}, "values": {"electron_frohlich_coupling": 0.889, "electron_polaron_binding_meV": 27, "electron_polaron_mass_m_e": 0.83, "hole_frohlich_coupling": 0.605, "hole_polaron_binding_meV": 18, "hole_polaron_mass_m_e": 0.39, "mean_longitudinal_polar_phonon_meV": 30}, "ground_state": {"method": "r²SCAN+rVV10", "program": "dft", "energy_above_hull_meV_per_atom": 18, "magnetic_order": "none"}, "notes_on_the_results": {"notes": ["ε∞ is 7.73 and ε₀ is 11.9, and 1/ε∞ − 1/ε₀, as a mean over directions, is 0.0432. The longitudinal polar modes that screen most lie between 25 and 44 meV.", "Electrons, at the zone-boundary point k = (0, 1, 0): the conductivity mass is 0.64, and α uses ⟨√m⟩² = 0.99. Summed over the polar modes, α is 0.89, and with a mean phonon of 30 meV the length √(ħ/2mω) is 11.3 Å. The polaron is bound by 27.1 meV, and its mass is 0.83. With the band's anisotropy, the coupling is taken to add to the polaron's mass as α = 1.42 would in a round band. By direction and band, the masses run from about 0.25 to 6.4 or more, so one mass stands for them only roughly. Another valley at the zone-boundary point k = (0.5, 0.5, 0.5), 0.07 eV further from the gap, is left out. At Γ the conduction bands are within 0.03 eV of this edge, which a parabola with that conductivity mass wouldn't be, so the electrons' values are rough.", "Holes, at Γ: the conductivity mass is 0.34, and α uses ⟨√m⟩² = 0.45. Summed over the polar modes, α is 0.60, and with a mean phonon of 30 meV the length √(ħ/2mω) is 16.7 Å. The polaron is bound by 18.4 meV, and its mass is 0.39. With the band's anisotropy, the coupling is taken to add to the polaron's mass as α = 0.86 would in a round band. By direction and band, the masses run from about 0.14 to 1.6 or more, so one mass stands for them only roughly.", "In this method a strain lowers the structure's energy, so it is mechanically unstable, and these values are for it undistorted.", "With so narrow a calculated gap, ε∞ and a light band's mass can be far off, and the polarons' values with them."]}, "run_times": {"this_property": ["r²SCAN+rVV10 finite-difference Γ-point phonons with their ground state (10 atoms, 80 k-points): 2.7 min on 16 vCPUs (Intel Xeon).", "r²SCAN DFPT permittivity and Born charges with their ground state (10 atoms, 80 k-points, 308-point k-mesh for the density and further k-points of its own for the field's response): 2.1 min on 16 vCPUs (AMD EPYC).", "r²SCAN+rVV10 single point with band energies, 2 runs (10 atoms, 80 k-points, bands at 56 k-points): 12 to 14 s each on 16 vCPUs (Intel Xeon).", "r²SCAN+rVV10 single point with band energies, 3 runs (10 atoms, 80 k-points, bands at 15 k-points): 37 to 38 s each on 4 vCPUs (Intel Xeon), summing to 1.9 min.", "Together these used 93 vCPU-minutes."]}}